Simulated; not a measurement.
{"formula": "Cu2HgSnSeS3", "space_group": "Cm", "property": "surface energy and work function", "of": {"face": "(1 1 0)", "terminations": ["half a plane of Hg, with Se at 0.58 Å beneath it as cut", "half a plane of Hg, with S at 0.60 Å beneath it as cut"]}, "method": {"name": "r²SCAN on a slab", "program": "dft", "known_error": "In our r²SCAN tests, work functions were 0.2 eV too low on average and up to 0.7 (37 faces of 16 crystals), and five elements' mean surface energies within 21% of measurement; compounds' are untested."}, "notes": ["The surface stress is rough: in our test on one face of a metal, it went from 0.8 to 1.9 N/m with the mesh and the thickness.", "The cut leaves half of one plane on each side, and a face that ends in a whole plane can have very different values.", "The cut breaks 4.3 Hg–S (2.58 to 2.59 Å), 2.8 Cu–S (2.30 Å), 2.8 Cu–Se (2.45 Å) and 1.4 Hg–Se (2.65 Å) bonds per nm², for the two new faces together.", "The slab's two sides differ, so its energy and stress are their means, and any pair of numbers is in the order of the terminations.", "The slab is bare and stoichiometric. A learned potential (PET-OMat) chose its cut and starting positions, from which r²SCAN relaxed it, with its middle held. A reconstruction may have been missed, and no other thickness was tried.", "The values leave out spin–orbit coupling.", "The remaining notes are on the crystal's structure and ground state.", "r²SCAN puts Cu's and Ag's filled d levels too high, so such a compound's gap is typically 0.6 to 1.1 eV too narrow, and can close."], "caution": "Some of these results are doubtful; see the notes after them.", "structure": {"cell": {"a": 7.993, "b": 7.996, "c": 6.811, "beta": 125.59}, "sites": [["Cu", "4b", 0, 0.2354, 0], ["Hg", "2a", 0.4927, 0, 0.4815], ["Sn", "2a", 0.9855, 0, 0.4834], ["Se", "2a", 0.3779, 0, 0.7762], ["S", "2a", 0.8892, 0, 0.7654], ["S", "4b", 0.351, 0.2607, 0.2053]], "relaxed_in": "r²SCAN", "starting_structure": "a calculated one from the Open Quantum Materials Database", "slab": {"atoms": 48, "thickness_A": 15.1, "surface_cell": {"a": 6.81, "b": 10.53, "gamma": 101.8}}}, "values": {"mean_surface_energy_J_per_m2": 0.4, "work_function_eV": null, "mean_tensile_surface_stress_averaged_over_directions_N_per_m": 0.0, "outer_atoms_move_out_from_slab_middle_A": [{"Hg": -0.94}, {"Hg": -1.0}]}, "ground_state": {"method": "r²SCAN", "program": "dft", "energy_above_hull_meV_per_atom": 26, "magnetic_order": "none"}, "notes_on_the_results": {"notes": ["The crystal has next to no gap, but the slab has one of 0.36 eV, and its Fermi level is taken at the middle of that. So its levels are unreliable, and aren't given as values.", "Relaxing moves Hg atoms by up to 1.1 Å, so the values are of a face that has rearranged, and may no longer end as it was cut.", "Another cut of this face gives 0.52 J/m², as the mean of its two sides."]}, "run_times": {"this_property": ["The learned potential PET-OMat, first guess at the structure, which DFT may not use (8 atoms): 12 s on 4 vCPUs (AMD EPYC).", "The learned potential PET-OMat, screening and relaxations of candidate slabs, 3 runs (at most 112 atoms): from 49 s (1 face) to 4.0 min (13 faces) on 16 vCPUs, summing to 5.7 min.", "r²SCAN relaxation in a fixed cell, 5 runs (cell with vacuum): from 99 s (24 atoms, 49 k-points, 5 steps) to 4.0 min (48 atoms, 24 k-points, 6 steps) on 16 vCPUs (AMD EPYC), summing to 12 min.", "r²SCAN single point, 10 runs: from 34 s (8 atoms, 1,200 k-points) to 3.5 min (48 atoms, 48 k-points, cell with vacuum) on 16 vCPUs (AMD EPYC), summing to 18 min.", "r²SCAN single point with band energies, 3 runs (cell with vacuum): from 2.2 min (24 atoms, 100 k-points, bands at 38 k-points) to 4.4 min (48 atoms, 48 k-points, bands at 17 k-points) on 16 vCPUs (AMD EPYC), summing to 11 min.", "Together these used 12 vCPU-hours.", "These runs were for 5 cuts of its faces together."]}}